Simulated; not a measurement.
{"formula": "Ni3Sn", "space_group": "P6_3/mmc", "property": "Mössbauer parameters", "of": {"nucleus": "119Sn"}, "method": {"name": "r²SCAN", "program": "dft", "known_error": "In our tests its isomer shifts missed 27 measured ones by 0.12 mm/s on average, and its splittings were typically a quarter off, and too large for tin(II)."}, "notes": ["The parameters are for atoms at rest. The splitting has the sign of eQVzz, for the excited nucleus's tabulated quadrupole moment Q of −132 mb (Stone, IAEA, INDC(NDS)-0833, 2021).", "The isomer shift is against CaSnO₃ or SnO₂, from the density at the nucleus by a straight line that is fitted to measured shifts. How well it ranks similar crystals hasn't been tested.", "Spin–orbit coupling is left out, which can move the gradients at and beside Sn. In our tests it moved some heavy elements' by next to nothing, and Bi's in Bi₂Se₃ by over half."], "structure": {"cell": {"a": 5.245, "c": 4.207}, "sites": [["Ni", "6h", 0.8406, 0.6812, 0.25], ["Sn", "2c", "1/3", "2/3", 0.25]], "relaxed_in": "r²SCAN", "starting_structure": "a measured one from the Crystallography Open Database"}, "values": {"sites": {"Sn": {"isomer_shift_mm_per_s": 1.3, "quadrupole_splitting_mm_per_s": 0.11, "Vzz_1e21_V_per_m2": -1.38, "asymmetry": 0, "Vzz_axis": "along c"}}}, "measured": ["The measured isomer shift of its Sn atoms is 1.5 mm/s, against SnO₂ (quoted by Velten, thesis, 2021)."], "ground_state": {"method": "r²SCAN", "program": "dft", "energy_above_hull_meV_per_atom": 8, "magnetic_order": "none"}, "notes_on_the_results": {"notes": ["By Löwdin's projections, Sn's valence shell holds 1.44 s and 3.12 p electrons, of which the p orbital along the axis of Vzz holds 1.07 electrons, and the two across it 1.02 each on average. These counts move charge from anions to cations, so they compare only between sites with like neighbours, and to about 0.03 electron. So small an imbalance says little about the gradient. In a few test crystals an s electron was worth about +3.6 mm/s of shift, and a p electron −0.4."]}, "run_times": {"this_property": ["r²SCAN single point with electric field gradients (8 atoms, 5,120 k-points): 15 s on 16 vCPUs (AMD EPYC).", "r²SCAN single point with electric field gradients (8 atoms, 2,160 k-points): 25 s on 4 vCPUs (AMD EPYC).", "r²SCAN single point (8 atoms, 1,200 k-points): 23 s on 4 vCPUs (AMD EPYC).", "Together these used 7.2 vCPU-minutes."]}}